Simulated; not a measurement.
{"formula": "InGaP2", "space_group": "I-42d", "property": "electric field gradients and quadrupole couplings", "method": {"name": "r²SCAN", "program": "dft", "known_error": "In our tests on 74 crystals, 83 quadrupole couplings of various elements lay typically 10% from the measured ones, and within 25% four times in five, though small ones can be far off."}, "notes": ["The gradients are for atoms at rest. Vzz is the tensor's principal value of largest size. A coupling is the size of eQVzz/h, for the isotope's tabulated quadrupole moment Q (Stone, IAEA, INDC(NDS)-0833, 2021).", "Spin–orbit coupling is left out, which can move the gradients at and beside In. In our tests it moved some heavy elements' by next to nothing, and Bi's in Bi₂Se₃ by over half.", "The remaining notes are on the crystal's structure and ground state.", "The gap in r²SCAN is typically 20 to 30% too narrow, by our tests."], "caution": "The crystal's structure or ground state is in some doubt; see the notes after the results.", "structure": {"cell": {"a": 5.69, "c": 11.279}, "sites": [["In", "4a", 0, 0, 0], ["Ga", "4b", 0, 0, 0.5], ["P", "8d", 0.2771, 0.25, 0.125]], "relaxed_in": "r²SCAN", "starting_structure": "a calculated one from the Alexandria database"}, "values": {"sites": {"In": {"Vzz_1e21_V_per_m2": 1.97, "asymmetry": 0.0, "isotope": "115In", "quadrupole_coupling_size_MHz": 36.7, "highest_NQR_line_MHz": 6.12}, "Ga": {"Vzz_1e21_V_per_m2": -0.65, "asymmetry": 0.0, "Vzz_axis": "along c", "isotope": "69Ga", "quadrupole_coupling_size_MHz": 2.68, "highest_NQR_line_MHz": 1.34}, "P": {"Vzz_1e21_V_per_m2": -0.37, "asymmetry": 0.05}}}, "ground_state": {"method": "r²SCAN", "program": "dft", "energy_above_hull_meV_per_atom": 12, "magnetic_order": "none"}, "notes_on_the_results": {"notes": ["By Löwdin's projections, Ga's p orbital along the axis of Vzz holds 0.63 electrons, and the two across it 0.61 each on average. These counts move charge from anions to cations, so they compare only between sites with like neighbours, and to about 0.03 electron. In our tests an imbalance of under 0.2 electron followed the gradient poorly.", "The remaining notes are on the crystal's structure and ground state.", "Learned potentials relaxed some other structures of this formula and put them higher, and DFT didn't calculate them, so one may still be lower."]}, "run_times": {"this_property": ["r²SCAN single point with electric field gradients (8 atoms, 200 k-points): 9 s on 4 vCPUs (Intel Xeon).", "r²SCAN single point (8 atoms, 200 k-points): 11 s on 4 vCPUs (Intel Xeon).", "Together these used 80 vCPU-seconds."]}}